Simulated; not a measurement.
{"formula": "SnGeO3", "space_group": "P2_1/c", "property": "Seebeck coefficient against doping and temperature", "of": {"carriers": "holes"}, "method": {"name": "Boltzmann equation at a constant relaxation time, on HSE06's bands with spin–orbit coupling, as our own script fitted them to its levels and r²SCAN's", "program": "The DFT code and BoltzTraP2 26.3.1", "known_error": "In our only tests with gaps over 1 eV in r²SCAN, on three oxides and TiCoSb, whose gaps reach 2.2 eV, it fell short of all 14 measured coefficients, typically by a third. Our checks add no k-points between the lines that a note describes, so a value can occasionally be off by several times what they show, above all where many bands cross near an edge, as in a supercell."}, "notes": ["Each mass is that of one parabolic band with as many holes and the same conductivity or Seebeck coefficient.", "The values without an axis are for grains of all orientations side by side. In so low a symmetry the axes are the conductivity's principal ones, which are found anew at each doping and temperature.", "While one sign of carrier conducts, the coefficient depends on how the relaxation time changes with energy, and not on its length. The second set of values has scattering in proportion to the density of states, which in doped crystals missed measurements by more, nearly always falling short, and sometimes had the wrong sign.", "The highest power factor is sought among the dopings of 10¹⁷ to 10²¹ per cm³ that give the coefficient the carriers' own sign, and leave the Fermi level within 0.5 eV of the gap.", "Doping only moves the Fermi level in the static crystal's bands, which is crude at 10²¹ per cm³. Phonon drag and polarons are left out, and whether the crystal can be so doped or so heated isn't calculated.", "The remaining notes are on the crystal's structure and ground state.", "The gap in r²SCAN+rVV10 is typically 20 to 30% too narrow, by our tests."], "caution": "The crystal's structure or ground state is in some doubt; see the notes after the results.", "values": {"net_doping_per_cm3": [1e+18, 1e+19, 1e+20, 1e+21], "seebeck_coefficient_microvolt_per_K": {"300 K": [569, 372, 186, 52], "600 K": [659, 461, 267, 93], "900 K": [705, 506, 309, 122]}, "seebeck_coefficient_with_scattering_by_density_of_states_microvolt_per_K": {"300 K": [512, 316, 135, 37], "600 K": [608, 410, 218, 63], "900 K": [658, 460, 265, 86]}, "seebeck_coefficient_by_axis_microvolt_per_K": {"best conducting": {"300 K": [569, 372, 187, 54], "600 K": [662, 464, 270, 97], "900 K": [709, 511, 314, 129]}, "second": {"300 K": [575, 378, 193, null], "600 K": [664, 466, 271, null], "900 K": [702, 504, 306, null]}, "third": {"300 K": [550, 352, 162, 10], "600 K": [617, 419, 221, 39], "900 K": [656, 458, 260, 76]}}, "conductivity_over_relaxation_time_1e18_per_ohm_m_s": {"300 K": [0.02, 0.2, 2.0, 16], "600 K": [0.018, 0.18, 1.8, 15], "900 K": [0.016, 0.16, 1.6, 13]}, "conductivity_over_relaxation_time_by_axis_1e18_per_ohm_m_s": {"best conducting": {"300 K": [0.042, 0.41, 4.0, 34], "600 K": [0.037, 0.37, 3.6, 32], "900 K": [0.033, 0.33, 3.3, 29]}, "second": {"300 K": [0.014, 0.14, 1.4, 12], "600 K": [0.013, 0.13, 1.3, null], "900 K": [0.011, 0.11, 1.1, null]}, "third": {"300 K": [0.0056, 0.055, 0.51, 2.0], "600 K": [0.0038, 0.038, 0.35, 1.8], "900 K": [0.0027, 0.027, 0.26, 1.5]}}, "fermi_level_below_the_valence_band_top_eV": {"300 K": [-0.11, -0.05, 0.03, 0.17], "600 K": [-0.27, -0.15, -0.02, 0.16], "900 K": [-0.46, -0.28, -0.09, 0.14]}, "conductivity_mass_in_electron_masses": {"300 K": [1.4, 1.4, 1.4, 1.8], "600 K": [1.6, 1.6, 1.6, 1.9], "900 K": [1.8, 1.8, 1.8, 2.1]}, "seebeck_mass_in_electron_masses": {"300 K": [1.8, 1.8, 1.8, 1.7], "600 K": [1.8, 1.8, 1.8, 1.6], "900 K": [1.7, 1.7, 1.7, 1.5]}, "highest_power_factor_over_relaxation_time_1e10_W_per_m_K2_s": {"300 K": 7.3, "600 K": 16, "900 K": 23}, "doping_at_that_power_factor_per_cm3": {"300 K": 2e+20, "600 K": 4e+20, "900 K": 5e+20}, "seebeck_coefficient_at_that_power_factor_microvolt_per_K": {"300 K": 132, "600 K": 161, "900 K": 173}, "gap_of_these_bands_eV": 2.85}, "structure": {"cell": {"a": 6.874, "b": 9.084, "c": 5.8, "beta": 104.42}, "sites": [["Sn", "4e", 0.1307, 0.0793, 0.2857], ["Ge", "4e", 0.2852, 0.7367, 0.5172], ["O", "4e", 0.1024, 0.6236, 0.9642], ["O", "4e", 0.1573, 0.5687, 0.4745], ["O", "4e", 0.435, 0.7427, 0.8121]], "relaxed_in": "r²SCAN+rVV10", "starting_structure": "a calculated one from the Alexandria database"}, "ground_state": {"method": "r²SCAN+rVV10", "program": "dft", "energy_above_hull_meV_per_atom": 128, "magnetic_order": "none"}, "notes_on_the_results": {"notes": ["The bands are r²SCAN's, corrected by a fit to HSE06's own levels at 37 k-points. Near the edges the fit misses a point that is left out of it by about 1 meV, on average.", "The bands have a gap of 2.85 eV, against a gap of 2.25 eV in r²SCAN with spin–orbit coupling.", "Within 0.3 eV of their top, the valence bands have maxima at Γ (one valley).", "The sums count the calculated bands' states within 1.2 eV of the band edges, with BoltzTraP2's limit on the Fermi function's argument (fd._FD_XMAX) set to 60. For the second set, our script finds the mean squared velocity at each energy in bins of 0.005 meV, on up to eight randomly shifted k-meshes.", "BoltzTraP2 interpolated the bands from 473 k-points that symmetry leaves distinct, and misses further points near the edges by about 1 meV. The crystal's lattice planes lie up to 9.1 Å apart, so each k-point near a band edge was put on a line of 12 across the zone, at right angles to those planes. As a check, the sums were repeated with lines of half as many, and with a Fourier series that is smoother from one line to the next, each time with other random shifts. That changes the given tables of Seebeck coefficients and conductivities by 4% or less, with a coefficient's size taken as at least 86 μV/K and at most 500. Any that it changes by over 5%, or doesn't give, is null, as is an axis's coefficient wherever its conductivity is. So is any mass or power factor that rests on one, or itself changes by over 10%, or whose best doping isn't settled.", "The remaining notes are on the crystal's structure and ground state.", "Another structure of this formula, one from OQMD in space group R-3, lies 106 meV per atom below the crystal."]}, "run_times": {"this_property": ["r²SCAN single point (20 atoms, 36 k-points): 16 s on 4 vCPUs (AMD EPYC).", "r²SCAN single point (20 atoms, 120 k-points): 8 s on 16 vCPUs (AMD EPYC).", "r²SCAN single point with band energies (20 atoms, 36 k-points, bands at 77 k-points): 13 s on 16 vCPUs (AMD EPYC).", "r²SCAN single point with band energies (20 atoms, 36 k-points, bands at 10 k-points): 17 s on 4 vCPUs (AMD EPYC).", "r²SCAN+SOC single point with band energies, 6 runs (20 atoms, 36 k-points): from 13 s (bands at 13 k-points) to 51 s (bands at 68 k-points) on 16 vCPUs (AMD EPYC), summing to 3.0 min.", "Gaussian-process model of a hybrid's correction to the bands, 3 runs: 1 s each on 4 vCPUs (Intel Xeon), summing to 3 s.", "HSE06+SOC single point with band energies, 3 runs (20 atoms, 12 k-points, light settings): from 66 s (bands at 9 k-points) to 98 s (bands at 12 k-points) on 32 vCPUs, summing to 4.3 min.", "r²SCAN+SOC single point with band energies, 4 runs (20 atoms, 36 k-points): from 58 s to 3.0 min (both of those: bands at 71 k-points) on 16 vCPUs (Intel Xeon), summing to 9.0 min.", "BoltzTraP2, band interpolation and Boltzmann transport, 3 runs (20 atoms, 6 bands): from 9 s to 11 s (both of those: 473 irreducible k-points) on 4 vCPUs (AMD EPYC), summing to 30 s.", "BoltzTraP2, band interpolation and search for valleys (20 atoms, 6 bands, 194 irreducible k-points): 3 s on 4 vCPUs (AMD EPYC).", "Together these used 5.7 vCPU-hours."]}}